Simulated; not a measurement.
{"formula": "Na6CdCl8", "space_group": "Fm-3m", "property": "point defect", "of": {"defect": "Na on Cd's site"}, "method": {"name": "HSE06 supercell at one k-point, with the atoms held where r²SCAN left them after a search in PBEsol, and corrected for its size", "program": "VASP 6.6.1, with our DFT code for the band gap and the permittivities, and pydefect 0.10.1 for the correction", "known_error": "This sort of defect wasn't checked systematically, but donors' levels deeper than 0.1 eV were 0.3 eV from measured ones on average, and anion vacancies' 0.5 eV; it binds localised holes less deeply than our study in r²SCAN, by up to 2 eV in the widest gaps."}, "notes": ["Charges from +1 to −1 were calculated, in a supercell of 60 atoms whose images lie 11.2 Å apart. There, at one mean-value k-point, away from Γ, VASP relaxed nine defect structures with PBEsol, and then, with r²SCAN, the best at each charge that the defect held. A relaxation stops, often at its first step in the second functional, once it is predicted to gain under 4 meV more in the first or 8 meV in the second, and that gain is counted. One that runs out of steps may have up to 50 meV left. The size correction (after Kumagai and Oba) uses a static permittivity of 5.4.", "Only the nearest neighbours are listed, so longer bonds may be left out.", "The remaining notes are on the crystal's structure and ground state.", "The gap of a halide in r²SCAN is typically 25 to 35% too narrow, by our tests."], "caution": "Some of these results are doubtful; see the notes after them.", "values": {"host_band_gap_eV": 5.6, "stable_charges": [0, -1], "further_charges_may_be_stable": true, "transition_levels": [{"charges": "0/-1", "above_valence_band_eV": 0.63, "below_conduction_band_eV": 4.97}]}, "structure": {"cell": {"a": 11.217}, "sites": [["Na", "24d", 0, 0.25, 0.25], ["Cd", "4a", 0, 0, 0], ["Cl", "8c", 0.25, 0.25, 0.25], ["Cl", "24e", 0.2361, 0, 0]], "relaxed_in": "r²SCAN", "starting_structure": "a calculated one from the Materials Project"}, "ground_state": {"method": "r²SCAN", "program": "our DFT code", "energy_above_hull_meV_per_atom": 0, "magnetic_order": "none"}, "notes_on_the_results": {"notes": ["VASP then ran HSE06 on two of the defect's structures and on the perfect cell, with the atoms held. Those are the states that were stable in r²SCAN or might become so, and the hybrid hasn't tested any other charge. The valence-band top is the perfect cell's highest level, moved by r²SCAN's step from its k-point to the true top, and the gap of 5.6 eV is HSE06's by our DFT code.", "As the Fermi level rises through the gap, the defect's charge goes from 0 to −1. (0/−1) lies 0.63 eV above the valence-band top and 4.97 eV below the conduction-band bottom. No positive state was found to be stable in the gap (but no starting structure put a second hole into the first one's distortion).", "Counting from the valence-band top, the study from r²SCAN's energies, in the same gap, has (0/−1) at 1.80 eV. That study's energy at a charge of 0 isn't plain r²SCAN's, whose self-interaction tends to spread a carrier. The trapped hole's energy is taken from its orbital, as calculated in the same structure without that carrier.", "At a charge of −1, it has 6 Cl at 2.78 Å, where Cd had 6 Cl at 2.65 Å. At a charge of 0, with one unpaired electron and 98% of the atoms' spin on two Cl, it has 6 Cl at 2.63 to 2.78 Å, where Cd had 6 Cl at 2.65 Å, and lies 0.4 Å off the site.", "With self-interaction taken out, the study in r²SCAN traps a hole 1.80 eV from the valence-band top, at a charge of 0. Methods can differ by half an eV or more on such a carrier, even on one structure.", "HSE06 often makes so wide a gap too narrow, by a few tenths of an eV or, in the widest, by over 2 eV, so levels may lie further from one edge or both than is given, and one just inside the true gap may be missed."]}, "run_times": {"this_property": ["Our DFT code, r²SCAN single point (15 atoms, 3×3×3 k-mesh): 8 s on 4 vCPUs (AMD EPYC).", "Our DFT code, HSE06 single point (15 atoms, 16 k-points): 18 s on 16 vCPUs (AMD EPYC).", "Our DFT code, r²SCAN single point with band energies (15 atoms, 4×4×4 k-mesh, bands at 4 k-points): 8 s on 4 vCPUs (AMD EPYC).", "Our DFT code, r²SCAN DFPT Γ-point phonons, permittivity and Born charges with their ground state (15 atoms, 3×3×3 k-mesh, further k-points of its own for the field's response): 25 s on 16 vCPUs (AMD EPYC).", "pydefect, finite-size charge corrections, 13 runs: 2 to 4 s each on 4 vCPUs (AMD EPYC), summing to 38 s.", "Its runs, timed or not, include those on the perfect crystal, and the semilocal search for the defect's structures."]}}